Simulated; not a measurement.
{"formula": "KV5S8", "space_group": "Cm", "property": "phonon spectrum", "method": {"name": "harmonic phonons by finite displacements in r²SCAN", "program": "The DFT code for the forces and phonopy 4.13 for the interpolation, with our own scripts for the force constants and sums", "known_error": "In our tests of r²SCAN on magnetic insulators, mostly with a U, the highest optical frequency at Γ, without any longitudinal shift, was typically 1% from the measured one and at worst 35% (17 crystals), and the entropy, which lacks the spins' part, up to 22% too low (4)."}, "notes": ["The force constants are from frozen waves at 6 distinct wavevectors, on a superlattice that is at least 7 Å across.", "On a superlattice under 10 Å across the displacements may be off by 5% or more, since it has few of the long waves on which they rest.", "The sums over the modes are given whether or not the crystal survives to each temperature, and leave out anharmonicity, thermal expansion and the spins' part.", "The forces are those of its calculated ferrimagnetic order at 0 K.", "An instability between the calculated wavevectors could be missed, as could a weak one to a uniform strain.", "The Debye temperature is that of a Debye spectrum with the same mean frequency, and can lie far from the usual one, which rests on the sound waves.", "The dispersion's lines are in the reciprocal axes of the conventional cell, and run from Γ up to the wave that doubles the primitive cell. A point with * is interpolated, which is least sure for the lowest branches, and can make a real mode imaginary. On a superlattice under 10 Å across, a low mode with * can be off by half or more, as one was in our test of HfVGe. Without the LO–TO splitting, its longitudinal modes may be too low at ζ = 0, and any interpolated point is less sure.", "Wavevectors q are in the reciprocal axes of the conventional cell.", "The remaining notes are on the crystal's structure and ground state.", "r²SCAN can choose the wrong magnetic order, or give one to a crystal that really has none."], "caution": "Some of these results are doubtful; see the notes after them.", "structure": {"cell": {"a": 17.658, "b": 3.504, "c": 8.584, "beta": 105.26}, "sites": [["K", "2a", 0, 0, 0], ["V", "2a", 0.1521, 0, 0.4851], ["V", "2a", 0.2143, 0, 0.8561], ["V", "2a", 0.5082, 0, 0.4981], ["V", "2a", 0.792, 0, 0.1544], ["V", "2a", 0.8456, 0, 0.5263], ["S", "2a", 0.0771, 0, 0.6681], ["S", "2a", 0.2616, 0, 0.3439], ["S", "2a", 0.3403, 0, 0.0163], ["S", "2a", 0.4187, 0, 0.6813], ["S", "2a", 0.5866, 0, 0.3161], ["S", "2a", 0.6655, 0, 0.993], ["S", "2a", 0.7388, 0, 0.6634], ["S", "2a", 0.9266, 0, 0.3447]], "relaxed_in": "r²SCAN", "starting_structure": "a calculated one from the Materials Project"}, "values": {"has_imaginary_modes": false, "highest_frequency_cm-1": 411, "optical_frequencies_at_gamma_cm-1": [80, 91, 107, 107, 111, 113, 113, 139, 148, 152, 160, 170, 175, 207, 225, 237, 240, 254, 255, 262, 262, 274, 276, 278, 282, 284, 288, 293, 297, 309, 312, 320, 331, 340, 351, 358, 377, 401, 406], "frequencies_at_zone_boundary_cm-1": {"q = (1, 0, 1/2)": [48, 58, 79, 82, 85, 92, 101, 104, 106, 113, 131, 146, 151, 163, 165, 177, 206, 226, 237, 245, 250, 255, 264, 265, 275, 275, 276, 282, 286, 286, 288, 300, 308, 315, 335, 339, 342, 351, 360, 373, 394, 411], "q = (0, 0, 1/2)": [49, 59, 67, 79, 79, 86, 94, 105, 120, 122, 137, 146, 148, 163, 166, 172, 209, 222, 237, 243, 253, 256, 261, 267, 275, 276, 282, 282, 284, 291, 291, 297, 309, 312, 319, 335, 343, 352, 361, 371, 406, 410], "q = (1, 0, 0)": [53, 64, 71, 74, 89, 96, 97, 105, 116, 124, 128, 140, 153, 157, 165, 166, 204, 234, 237, 244, 253, 254, 260, 262, 270, 275, 278, 281, 287, 290, 293, 300, 309, 313, 329, 339, 340, 355, 358, 373, 398, 410], "q = (1/2, 1/2, 1/2)": [67, 97, 109, 132, 134, 140, 143, 149, 151, 151, 159, 172, 178, 179, 195, 210, 214, 224, 231, 237, 245, 257, 260, 264, 274, 274, 286, 288, 291, 295, 301, 304, 311, 312, 320, 324, 330, 335, 366, 375, 378, 385], "q = (1/2, 1/2, 0)": [67, 98, 107, 134, 137, 140, 143, 148, 153, 154, 161, 169, 174, 177, 194, 213, 217, 226, 228, 234, 243, 258, 259, 264, 274, 276, 284, 290, 293, 293, 301, 305, 308, 312, 321, 325, 330, 335, 363, 375, 381, 387]}, "dispersion_cm-1": {"(ζ, 0, 0)": {"ζ = 0": [0, 0, 0, 80, 91, 107, 107, 111, 113, 113, 139, 147, 152, 160, 170, 175, 207, 225, 237, 240, 254, 255, 262, 262, 274, 276, 278, 282, 284, 288, 293, 297, 309, 312, 320, 331, 341, 351, 358, 377, 401, 406], "ζ = 1/2*": [31, 36, 54, 84, 88, 94, 99, 110, 115, 124, 137, 144, 150, 159, 166, 172, 206, 229, 237, 242, 253, 255, 261, 262, 273, 274, 279, 281, 285, 290, 292, 299, 309, 312, 324, 336, 340, 353, 358, 375, 400, 408], "ζ = 1": [53, 64, 71, 74, 89, 96, 97, 105, 116, 124, 128, 140, 153, 157, 165, 166, 204, 234, 237, 244, 253, 254, 260, 262, 270, 275, 278, 281, 287, 290, 293, 300, 309, 313, 329, 339, 340, 355, 358, 373, 398, 410]}, "(0, ζ, 0)": {"ζ = 0": [0, 0, 0, 80, 91, 107, 107, 111, 113, 113, 139, 147, 152, 160, 170, 175, 207, 225, 237, 240, 254, 255, 262, 262, 274, 276, 278, 282, 284, 288, 293, 297, 309, 312, 320, 331, 341, 351, 358, 377, 401, 406], "ζ = 1/2*": [67, 98, 107, 133, 137, 140, 142, 148, 153, 154, 162, 169, 174, 176, 196, 212, 218, 223, 231, 234, 242, 257, 260, 264, 274, 277, 284, 290, 293, 293, 301, 305, 308, 312, 321, 325, 330, 335, 363, 376, 381, 387], "ζ = 1": [53, 64, 71, 74, 89, 96, 97, 105, 116, 124, 128, 140, 153, 157, 165, 166, 204, 234, 237, 244, 253, 254, 260, 262, 270, 275, 278, 281, 287, 290, 293, 300, 309, 313, 329, 339, 340, 355, 358, 373, 398, 410]}, "(0, 0, ζ)": {"ζ = 0": [0, 0, 0, 80, 91, 107, 107, 111, 113, 113, 139, 147, 152, 160, 170, 175, 207, 225, 237, 240, 254, 255, 262, 262, 274, 276, 278, 282, 284, 288, 293, 297, 309, 312, 320, 331, 341, 351, 358, 377, 401, 406], "ζ = 1/4*": [31, 35, 56, 76, 88, 90, 96, 107, 117, 129, 138, 148, 148, 161, 165, 174, 208, 223, 237, 243, 253, 256, 262, 265, 275, 276, 280, 282, 284, 289, 292, 297, 309, 312, 320, 333, 342, 352, 359, 374, 405, 407], "ζ = 1/2": [49, 59, 67, 79, 79, 86, 94, 105, 120, 122, 137, 146, 148, 163, 166, 172, 209, 222, 237, 243, 253, 256, 261, 267, 275, 276, 282, 282, 284, 291, 291, 297, 309, 312, 319, 335, 343, 352, 361, 371, 406, 410]}}, "density_of_states": {"bin_width_cm-1": 25, "percent_of_modes": [0, 0, 3, 5, 7, 10, 8, 4, 6, 7, 11, 13, 10, 6, 5, 4, 1]}, "mean_frequency_cm-1": 234, "mean_frequency_by_element_cm-1": {"K": 101, "V": 214, "S": 263}, "debye_temperature_of_the_mean_frequency_K": 448, "widest_gap_cm-1": 0, "zero_point_energy_meV_per_atom": 43.5, "vibrational_free_energy_meV_per_atom": {"50 K": 43, "100 K": 41, "200 K": 29, "298 K": 6, "600 K": -103, "1000 K": -306}, "vibrational_entropy_J_per_K_mol_atoms": {"50 K": 1.6, "100 K": 6.6, "200 K": 17.5, "298 K": 25.8, "600 K": 42.2, "1000 K": 54.7}, "isochoric_heat_capacity_J_per_K_mol_atoms": {"50 K": 3.9, "100 K": 11.3, "200 K": 19.5, "298 K": 22.2, "600 K": 24.2, "1000 K": 24.7}, "isochoric_specific_heat_at_298_K_J_per_g_K": 0.565, "mean_on_site_force_constant_N_per_m": {"K": 25, "V": 162, "S": 142}, "rms_displacement_along_one_axis_at_298_K_Å": {"K": 0.15, "V": 0.081, "S": 0.081}, "rms_displacement_along_one_axis_at_0_K_Å": {"K": 0.068, "V": 0.044, "S": 0.048}, "rms_displacement_by_axis_at_298_K_Å": {"K": {"a": 0.176, "b": 0.124, "c": 0.156}, "V": {"a": 0.083, "b": 0.079, "c": 0.082}, "S": {"a": 0.081, "b": 0.078, "c": 0.084}}}, "ground_state": {"method": "r²SCAN", "program": "dft", "energy_above_hull_meV_per_atom": 0, "magnetic_order": "ferrimagnetic"}, "notes_on_the_results": {"notes": ["With so small a gap the electrons are smeared by 0.15 eV, as a metal's are, which can put some of them across it.", "The band gap in r²SCAN is too small for Born charges, so the LO–TO splitting is left out near Γ, and the top of each band of modes may be too low. So may the highest frequency, and any gap between the bands may be too wide or not be real.", "The zone's boundary is listed only where a wave doubles the cell. The softest mode there has 50% of its kinetic energy on V and 49% on S.", "The spectrum has no gap wider than 6 cm⁻¹.", "The remaining notes are on the crystal's structure and ground state.", "The crystal's relaxation began in space group C2/m with 14 atoms in the primitive cell, and didn't keep that symmetry.", "Against the structure on which the magnetic orders were first compared, the lowest one's relaxation shifts atoms by up to 0.13 Å.", "Calculated moments can open a gap as narrow as this crystal's in one that is really a metal, as r²SCAN's do in TaSe₂, though a real gap may also be wider."]}, "run_times": {"this_property": ["r²SCAN single point, 225 runs (spin-polarised): from 32 s (14 atoms, 192 k-points) to 2.3 min (28 atoms, 96 k-points) on 16 vCPUs (AMD EPYC), summing to 5.4 h.", "phonopy, phonon spectrum and thermal properties from given force constants (14 atoms): 2 s on 4 vCPUs (AMD EPYC).", "phonopy, phonon density of states from given force constants (14 atoms): 2 s on 4 vCPUs (AMD EPYC).", "phonopy, phonon dispersion from given force constants (14 atoms): 2 s on 4 vCPUs (AMD EPYC).", "Together these used 86 vCPU-hours."]}}